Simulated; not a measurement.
{"formula": "InGaCr2O6", "space_group": "R3", "property": "dielectric response", "method": {"name": "r²SCAN+U (U = 1 eV on Cr) finite displacements for the vibrations and the Born charges, by forces and Berry phases, and HSE06 perturbation theory for the electronic permittivity, at 0 K, in its magnetic order", "program": "dft", "known_error": "In our tests of this method on magnetic insulators in which HSE06 gave a value, most of them with a U, the electronic permittivity was typically 5% from the measured one (12 crystals, whose mean errors reached 10%), and the static one typically 7% (15, many measured at room temperature, whose mean errors reached 21%)."}, "notes": ["Perturbation theory here doesn't take r²SCAN with spin, so the electronic permittivity is HSE06's, on the same structure.", "The indices and the reflectance, at normal incidence, hold well below the gap and above the vibrations, and the polarisability is by Clausius and Mossotti's relation. A single permittivity is a mean over directions, and the single index and the reflectance follow from the mean electronic permittivity. The principal indices are listed lowest first, and the birefringence is their spread.", "Tensors have x along a and y in the plane of a and b, and a Born tensor is that of the atom at its site's listed position, with a row for each direction of the field. An element's sites are numbered in the structure's order.", "The listed frequencies are harmonic, at Γ and transverse, with each degenerate set given once. Stability away from Γ wasn't calculated.", "The static permittivity is for a cell that keeps its shape, so it leaves out any part from a piezoelectric strain.", "The remaining notes are on the crystal's structure and ground state.", "In our tests on oxides, the gap in r²SCAN with a U missed measured ones by 0.5 eV on average, and was about as often too wide as too narrow.", "r²SCAN+U can choose the wrong magnetic order, or give one to a crystal that really has none."], "values": {"static_permittivity": 11.8, "electronic_permittivity": 4.6, "ionic_permittivity": 7.23, "refractive_index": 2.15, "principal_refractive_indices": [2.132, 2.153, 2.153], "birefringence": 0.021, "reflectance_below_the_gap": 0.133, "electronic_polarisability_Å3_per_formula_unit": 13.5, "static_permittivity_tensor": [[10.8, 0, 0], [0, 10.8, 0], [0, 0, 13.9]], "electronic_permittivity_tensor": [[4.63, 0, 0], [0, 4.63, 0], [0, 0, 4.54]], "born_charges_e": [{"site": "In", "mean": 3.37, "tensor": [[3.41, -0.06, 0], [0.06, 3.41, 0], [0, 0, 3.3]]}, {"site": "Ga", "mean": 3.31, "tensor": [[3.35, 0.09, 0], [-0.09, 3.35, 0], [0, 0, 3.25]]}, {"site": "Cr1", "mean": 3.28, "tensor": [[3.16, -0.22, 0], [0.22, 3.16, 0], [0, 0, 3.52]]}, {"site": "Cr2", "mean": 3.24, "tensor": [[3.26, 0.22, 0], [-0.22, 3.26, 0], [0, 0, 3.19]]}, {"site": "O1", "mean": -2.18, "tensor": [[-1.93, 0.05, -0.32], [0.08, -2.43, -0.61], [-0.48, -0.68, -2.19]]}, {"site": "O2", "mean": -2.22, "tensor": [[-2.34, 0.35, -0.72], [0.35, -2.09, 0.09], [-0.84, 0, -2.23]]}], "infrared_active_frequencies_cm-1": [160, 202, 221, 261, 321, 341, 365, 379, 382, 436, 475, 497, 503, 525, 556, 616, 626, 665], "permittivity_that_each_adds": [0.16, 0.11, 0.88, 0.59, 0.1, 0.33, 1.06, 0.04, 0.08, 0.08, 0.82, 1.94, 0.85, 0.0, 0.16, 0.01, 0.02, 0.0], "other_optical_frequencies_cm-1": [], "highest_polar_longitudinal_frequency_cm-1": 711}, "structure": {"cell": {"a": 5.128, "c": 13.698}, "sites": [["In", "3a", 0, 0, 0], ["Ga", "3a", 0, 0, 0.4921], ["Cr", "3a", 0, 0, 0.2863], ["Cr", "3a", 0, 0, 0.7895], ["O", "9b", 0.0066, 0.3151, 0.8813], ["O", "9b", 0.0314, 0.7266, 0.3865]], "relaxed_in": "r²SCAN+U (U = 1 eV on Cr)", "starting_structure": "a calculated one from the Alexandria database"}, "ground_state": {"method": "r²SCAN+U", "program": "dft", "energy_above_hull_meV_per_atom": 45, "magnetic_order": "ferromagnetic"}, "notes_on_the_results": {"notes": ["Of the 7.23 that the ions add to the mean permittivity, 1.94 comes from the vibration at 497 cm⁻¹ (kinetic energy 82% O and 17% Cr), 1.06 from that at 365 cm⁻¹ (61% O and 38% Cr) and 0.88 from that at 221 cm⁻¹ (48% Ga, 29% Cr and 16% O). The lowest vibration that adds 0.1 or more is at 160 cm⁻¹ (57% In, 21% Ga and 15% Cr), and adds 0.16. The polar vibrations' mean frequency, weighted by what each adds and taken over inverse squares, is 336 cm⁻¹.", "The lowest optical vibration's kinetic energy is 57% In, 21% Ga and 15% Cr, and the highest one's 100% O.", "For comparison, the crystal was relaxed again and calculated wholly in PBEsol, with a U of 2.8 eV on Cr. Its volume there is 0.2% smaller. Its gap on the k-mesh is then 2.25 eV. That gives a mean electronic permittivity of 5.68 and a static one of 12.8, with the lowest vibration at 156 cm⁻¹. That relaxation, and any run in PBEsol with phonons or Berry phases, count in this record's times, but not in its values."]}, "run_times": {"this_property": ["r²SCAN+U finite-difference Γ-point phonons with their ground state (10 atoms, 162 k-points, spin-polarised): 2.2 min on 16 vCPUs (Intel Xeon).", "r²SCAN+U single point with Berry-phase polarisation (10 atoms, 6×6×6 k-mesh, spin-polarised): 20 s on 4 vCPUs (Intel Xeon).", "r²SCAN+U single point with Berry-phase polarisation, 20 runs (10 atoms, 6×6×6 k-mesh, spin-polarised): 7 to 25 s each on 16 vCPUs, summing to 5.1 min.", "HSE06 single point (10 atoms, 50 k-points, spin-polarised): 28 s on 16 vCPUs (Intel Xeon).", "HSE06 DFPT permittivity and Born charges with their ground state (10 atoms, 50 k-points, further k-points of its own for the field's response, spin-polarised): 3.0 min on 16 vCPUs (Intel Xeon).", "PBEsol+U single point, 2 runs (10 atoms, spin-polarised): 9 s (98 k-points) and 29 s (432 k-points) on 4 vCPUs (Intel Xeon).", "PBEsol+U relaxation (10 atoms, 98 k-points, spin-polarised, 5 steps): 16 s on 4 vCPUs (Intel Xeon).", "PBEsol+U single point with band energies (10 atoms, 432 k-points, bands at 90 k-points, spin-polarised): 6 s on 16 vCPUs (AMD EPYC).", "PBEsol+U single point with band energies (10 atoms, 432 k-points, bands at 10 k-points, spin-polarised): 26 s on 4 vCPUs (Intel Xeon).", "PBEsol+U DFPT Γ-point phonons, permittivity and Born charges with their ground state (10 atoms, 162 k-points, further k-points of its own for the field's response, spin-polarised): 22 s on 16 vCPUs (AMD EPYC).", "Together these used 3.1 vCPU-hours."]}}